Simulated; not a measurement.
{"formula": "C28H30N4NiO8", "space_group": "P-1", "property": "Bader charges", "method": {"name": "r²SCAN+rVV10, with Bader's analysis of the density", "program": "our DFT code", "known_error": "In our tests on over 100 crystals, our DFT code's and VASP's mean charges of an element differed by 0.01 e in the median, and by about 0.3 e at most, in perchlorates, where our DFT code's match a calculation with all the electrons."}, "notes": ["Sites are numbered by element in the order of the structure's list, and are given only where an element's atoms differ by 0.05 e or more.", "A Bader charge is not an oxidation state: in a salt it's usually smaller, and in an alloy it also counts how the atoms share the space.", "Our own script averages the atoms' charges, and gives any maximum of the density on a bond between two like atoms of a non-metal or metalloid to those atoms.", "The remaining notes are on the crystal's structure and ground state.", "Without a U, the gap in r²SCAN+rVV10 of a compound with moments on an open d shell can be several times too narrow.", "r²SCAN+rVV10 can choose the wrong magnetic order, or give one to a crystal that really has none."], "caution": "The crystal's structure or ground state is in some doubt; see the notes after the results.", "values": {"mean_charges_e": {"N": -1.33, "H": 0.2, "Ni": 1.33, "C": 0.29, "O": -1.26}, "charges_of_unlike_sites_e": {"H1": 0.06, "H2": 0.1, "H3": 0.04, "H4": 0.64, "H5": 0.1, "H6": 0.14, "H7": 0.11, "H8": 0.5, "H9": 0.62, "H10": 0.02, "H11": 0.07, "H12": 0.08, "H13": 0.49, "H14": 0.01, "H15": 0.04, "C1": -0.04, "C2": 1.69, "C3": -0.04, "C4": -0.01, "C5": 0.53, "C6": 0.56, "C7": -0.03, "C8": -0.04, "C9": -0.04, "C10": 1.55, "C11": -0.04, "C12": -0.02, "C13": -0.04, "C14": -0.02}, "mean_basin_volumes_Å3": {"N": 14.9, "H": 5.3, "Ni": 8.8, "C": 9.9, "O": 16.3}}, "structure": {"cell": {"a": 7.703, "b": 9.603, "c": 9.611, "alpha": 77.8, "beta": 85.56, "gamma": 71.1}, "sites": [["N", "2i", 0.0041, 0.7835, 0.0836], ["N", "2i", 0.3428, 0.5617, 0.8514], ["H", "2i", 0.0205, 0.8276, 0.4818], ["H", "2i", 0.0211, 0.6096, 0.7393], ["H", "2i", 0.1726, 0.25, 0.6605], ["H", "2i", 0.2221, 0.8953, 0.8297], ["H", "2i", 0.2487, 0.4643, 0.2956], ["H", "2i", 0.2496, 0.1728, 1.002], ["H", "2i", 0.2552, 0.722, 0.1792], ["H", "2i", 0.2413, 0.6474, 0.7955], ["H", "2i", 0.3561, 0.848, 0.9604], ["H", "2i", 0.3508, 0.7396, 0.4512], ["H", "2i", 0.4179, 0.0769, 0.215], ["H", "2i", 0.3928, 0.839, 0.6449], ["H", "2i", 0.4414, 0.5916, 0.8916], ["H", "2i", 0.4468, 0.3872, 0.6068], ["H", "2i", 0.464, 0.7969, 0.2934], ["Ni", "1a", 0, 0, 0], ["C", "2i", 0.0157, 0.4992, 0.7905], ["C", "2i", 0.0607, 0.0885, 0.2648], ["C", "2i", 0.1173, 0.1703, 0.4826], ["C", "2i", 0.136, 0.5418, 0.2301], ["C", "2i", 0.1408, 0.6841, 0.1653], ["C", "2i", 0.1415, 0.2562, 0.9364], ["C", "2i", 0.1576, 0.3965, 0.8759], ["C", "2i", 0.1847, 0.1216, 0.3559], ["C", "2i", 0.225, 0.2153, 0.5613], ["C", "2i", 0.3251, 0.4281, 0.9096], ["C", "2i", 0.3627, 0.117, 0.3115], ["C", "2i", 0.4011, 0.2165, 0.5145], ["C", "2i", 0.4685, 0.1657, 0.3893], ["C", "2i", 0.4854, 0.7302, 0.4016], ["O", "2i", 0.1098, 0.8461, 0.7231], ["O", "2i", 0.131, 0.0027, 0.1779], ["O", "2i", 0.2604, 0.932, 0.9086], ["O", "2i", 0.4424, 0.3311, 0.9909]], "relaxed_in": "r²SCAN+rVV10", "starting_structure": "a measured one from the Crystallography Open Database"}, "ground_state": {"method": "r²SCAN+rVV10", "program": "our DFT code", "energy_above_hull_meV_per_atom": 142, "magnetic_order": "ferromagnetic", "kind_of_order_is_decided_in_this_method": false}, "notes_on_the_results": {"notes": ["The basins leave out 4% of the cell, where the density is under 0.001 electrons per bohr³.", "The remaining notes are on the crystal's structure and ground state.", "The magnetic order is undecided, since the lowest states are too close to rank with confidence. The spins lie 7.7 Å or more apart and hardly couple, so they would be paramagnetic at all but the lowest temperatures."]}, "run_times": {"this_property": ["Our DFT code, r²SCAN+rVV10 single point with Bader charges (71 atoms, 72 k-points, spin-polarised): 1.7 min on 16 vCPUs (AMD EPYC)."]}}